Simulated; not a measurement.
{"formula": "Fe2NiSi", "space_group": "F-43m", "property": "surface energy and work function", "of": {"face": "(1 1 0)", "termination": "Fe2NiSi, with Fe2NiSi at 1.99 Å beneath it as cut"}, "method": {"name": "r²SCAN on a slab", "program": "dft", "known_error": "In our r²SCAN tests on four faces of Fe and Ni, work functions were 0.25 to 1.0 eV too low, and Fe's mean surface energy matched measurement; other magnets' are untested."}, "notes": ["The slab was started in the crystal's magnetic order, and no other was tried at the face.", "The surface stress is rough: in our test on one face of a metal, it went from 0.8 to 1.9 N/m with the mesh and the thickness.", "The moments are sizes, for each element's outermost atoms, however deep those lie. Each is within a sphere whose radius is about 0.4 of its atom's shortest bond, so a change in that bond at the face changes the value by that alone.", "The cut breaks 26.8 Fe–Ni (2.44 to 2.81 Å), 26.8 Fe–Si (2.44 to 2.81 Å), 8.9 Fe–Fe (2.44 Å) and 8.9 Ni–Si (2.44 Å) bonds per nm², for the two new faces together.", "The slab is bare and stoichiometric. A learned potential (PET-OMat) chose its cut and starting positions, from which r²SCAN relaxed it. A reconstruction may have been missed, and no other thickness was tried.", "The remaining notes are on the crystal's structure and ground state.", "r²SCAN puts the magnetic metals Cr, Fe and Co too low in energy beside many of their compounds, so one that has been made can seem unstable, most of all where that element is among its competing phases.", "r²SCAN can give a metal moments that are too large, or that the real one lacks, and can choose the wrong order."], "structure": {"cell": {"a": 5.624}, "sites": [["Fe", "4a", 0, 0, 0], ["Fe", "4c", 0.25, 0.25, 0.25], ["Ni", "4b", 0.5, 0.5, 0.5], ["Si", "4d", 0.75, 0.75, 0.75]], "relaxed_in": "r²SCAN", "starting_structure": "a calculated one from the Materials Cloud three-dimensional crystals database, as copied in the data set Massive Atomic Diversity", "slab": {"atoms": 24, "thickness_A": 11.9, "surface_cell": {"a": 3.98, "b": 5.62, "gamma": 90.0}}}, "values": {"surface_energy_J_per_m2": 2.05, "work_function_eV": 4.81, "tensile_surface_stress_averaged_over_directions_N_per_m": 3.2, "outer_atoms_move_out_from_slab_middle_A": {"Fe": 0.02, "Ni": -0.1, "Si": -0.02}, "moment_within_spheres_of_topmost_atoms_μB": {"Fe": {"least": 2.49, "greatest": 3.1}, "Ni": 0.45}, "their_moment_within_spheres_in_the_crystal_μB": {"Fe": {"least": 2.09, "greatest": 2.9}, "Ni": 0.58}}, "ground_state": {"method": "r²SCAN", "program": "dft", "energy_above_hull_meV_per_atom": 13, "magnetic_order": "ferromagnetic"}, "run_times": {"this_property": ["The learned potential PET-OMat, first guess at the structure, which DFT may not use (4 atoms): 7 s on 4 vCPUs (AMD EPYC).", "The learned potential PET-OMat, screening and relaxations of candidate slabs, 3 runs (at most 96 atoms): from 26 s (1 face) to 80 s (7 faces) on 16 vCPUs (AMD EPYC), summing to 2.4 min.", "r²SCAN relaxation in a fixed cell, 5 runs (spin-polarised, cell with vacuum): from 29 s (16 atoms, 100 k-points, 4 steps) to 2.6 min (32 atoms, 60 k-points, 5 steps) on 16 vCPUs (AMD EPYC), summing to 6.8 min.", "r²SCAN single point, 7 runs (spin-polarised): from 28 s (16 atoms, 196 k-points, cell with vacuum) to 3.1 min (32 atoms, 112 k-points, cell with vacuum) on 16 vCPUs (AMD EPYC), summing to 11 min.", "r²SCAN single point, 3 runs (4 atoms, spin-polarised): from 83 s (3,920 k-points) to 4.0 min (4,620 k-points) on 4 vCPUs (AMD EPYC), summing to 7.1 min.", "Together these used 5.8 vCPU-hours.", "These runs were for 5 cuts of its faces together."]}}